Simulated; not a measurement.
{"material": "Im-3m Mo(110) on P6₂22 TaGe₂(10-10)", "family": "joints between two conductors", "design": {"substrate": "TaGe2", "film": "Mo", "fit": 1}, "method": "One abrupt interface between two stoichiometric slabs in vacuum, at 0 K, with the film strained to the substrate. Indices are on the axes of each space group's standard setting. Each crystal was relaxed beforehand in r²SCAN+rVV10 in VASP. The learned potential PET-MAD ranked its faces and endings, and with D3 chose the arrangement, and but for magnetic metals and some other magnets set the film's thinning and inner displacements and each slab's far face, which DFT holds as they are. r²SCAN+rVV10 in our DFT code (PAW, 480 eV, dipole correction) relaxed up to 6 Å on each side of the interface, and the same atoms of each slab alone, for up to three pairs of endings. The values are those of the pair with the highest work of separation less the cost of its two cuts, which is the potential's less what the bare slabs gain in DFT.", "check_against_measurements": {"summary": "The works were compared with published values for 30 pairs. The 6 pairs of solid elements, whose values rest on estimated surface energies, were 0.27 J/m² off (root mean square), but the 24 of a metal on a carbide, nitride or boride, mostly measured as liquid drops and then raised by 28% (the median by which the solid metals' calculated surface energies exceed their liquids' measured surface tensions), were 1.3 J/m² too high on average, and their differences hardly beat predicting none (1.15 against 1.26 J/m²). The work functions of 41 faces, nearly all of elements, were 0.31 eV off, and 0.11 eV too low on average. Works between other compounds, and the distance, are unchecked. About a fifth of the library was added after this comparison: most of its magnets, ordered alloys and semimetals, every crystal of over 24 atoms, and those with Pr, Nd or a noble gas.", "properties": {"work of separation": {"bar": "missed, with an error in a change of 1.18 J/m², against a bar of 0.45 and 1.44 for predicting no change", "least_change_taken_as_resolved": "1.45 J/m²"}, "contact potential": {"bar": "missed, with an error in a change of 0.41 eV, against a bar of 0.30 and 0.82 for predicting no change", "least_change_taken_as_resolved": "0.45 eV"}}}, "warnings": ["Nothing tests how far the two crystals would react in time, or whether this interface could be grown. Other faces, endings or oxygen contents can give very different values."], "caution": "Some of these results are doubtful; see the notes after them.", "substrate": {"formula": "TaGe2", "space_group": "P6_222", "lattice_lengths_A": [4.948, 4.948, 6.731], "face": "(10-10)", "cells_in_the_ending": 1, "outer_planes_before_relaxing": "Ta, Ge₂ at 0.7 Å, Ge at 1.4 Å, Ta₂ at 2.1 Å", "on_the_relaxed_bare_face": "each element's outermost atom lies at a depth of 0.0 Å for Ta and 0.1 Å for Ge", "bare_work_function_eV": 4.0}, "film": {"formula": "Mo", "space_group": "Im-3m", "lattice_lengths_A": [3.149, 3.149, 3.149], "face": "(110)", "cells_in_the_ending": 1, "outer_planes_before_relaxing": "Mo, Mo at 2.2 Å", "note": "The lattice lengths are the unstrained crystal's, and the bare levels the strained film's.", "bare_work_function_eV": 4.55}, "fit": "9 cells of Mo(110) on 2 of TaGe₂(10-10), with [1-15] along [1-21-3], in 66.6 Å² and 108 atoms; the film is strained by +4.8% and +0.8% in the plane and −2.1% along its normal", "values": {"work_of_separation_J_per_m2": 4.05, "shortest_distance_across_A": 2.55, "contact_potential_eV": 0.55}, "standard_errors": {}, "definitions": {"work_of_separation_J_per_m2": "The energy to part the interface into two relaxed slabs, with the film still strained.", "shortest_distance_across_A": "The shortest distance between an atom of the substrate and one of the film.", "contact_potential_eV": "The film's work function less the substrate's, on the bare faces that join."}, "search": ["the learned potential PET-MAD, with D3's dispersion, relaxed 32 placings of 2 pairs of endings, and has a work of separation of 4.05 J/m² for this one", "TaGe₂ ends, before relaxing and in one cell of its face, in Ta, Ge₂ at 0.7 Å, Ge at 1.4 Å, Ta₂ at 2.1 Å"], "other_endings": ["in the same DFT with TaGe₂ ending in Ge₂, Ge at 0.7 Å, Ta₂ at 1.4 Å, Ge at 2.2 Å, which ranks 0.33 J/m² behind: contact potential −0.20 eV and work of separation 3.70 J/m², with a bare work function of 4.75 eV for TaGe₂ and Mo–Ge nearest across (its joined cell's furthest atom, of Ge, moved 0.57 Å)"], "bonding": "shortest distance across 2.55 Å (Mo–Ge, the film's atom first); contacts within 1.17 times their covalent radii and 0.7 Å of both atoms' shortest: Mo–Ge 21.0 per nm² at 2.55–3.05 Å, Mo–Ta 10.5 per nm² at 2.55–3.20 Å", "structure": {"cell_A": [[4.948, 6.731, 0.0], [-4.948, 6.731, 0.0], [0.0, 0.0, 38.4]], "symbols": "Ge Ge Ge Ta Ta Ge Ge Ge Ta Ge Ge Ge Ta Ta Ge Ge Ge Ta Ge Ge Ge Ta Ta Ge Ge Ge Ta Ge Ge Ge Ta Ta Ge Ge Ge Ta Ge Ge Ge Ta Ta Ge Ge Ge Ta Ge Ge Ge Ta Ta Ge Ge Ge Ta Mo Mo Mo Mo Mo Mo Mo Mo Mo Mo Mo Mo Mo Mo Mo Mo Mo Mo Mo Mo Mo Mo Mo Mo Mo Mo Mo Mo Mo Mo Mo Mo Mo Mo Mo Mo Mo Mo Mo Mo Mo Mo Mo Mo Mo Mo Mo Mo Mo Mo Mo Mo Mo Mo", "substrate_atoms": 54, "positions_from_the_learned_potential_A": [[-3.95, 6.79, 6.88], [-0.98, 11.17, 6.87], [-2.46, 8.98, 7.53], [-1.31, 6.75, 8.34], [1.31, 4.47, 8.34], [0.01, 2.24, 8.79], [-1.2, 11.18, 9.69], [-3.75, 6.76, 9.69], [-2.48, 8.97, 10.47], [-1.21, 6.72, 11.11], [1.22, 4.5, 11.11], [-0.0, 2.24, 11.77], [-3.71, 6.73, 12.56], [-1.24, 11.22, 12.56], [-2.47, 8.98, 13.3], [1.24, 4.51, 14.0], [-1.3, 6.68, 14.02], [0.0, 2.24, 14.61], [-3.77, 6.79, 15.65], [-1.24, 11.15, 15.41], [-2.5, 9.01, 16.05], [-1.13, 6.86, 16.78], [1.36, 4.59, 16.81], [0.07, 3.63, 18.8], [-1.49, 11.2, 18.66], [-0.29, 0.47, 18.99], [-2.79, 8.37, 18.67], [0.99, 6.79, 6.88], [-0.98, 4.44, 6.87], [2.48, 8.98, 7.53], [3.64, 6.75, 8.34], [1.31, 11.2, 8.34], [0.01, 8.97, 8.79], [-1.2, 4.45, 9.69], [1.2, 6.76, 9.69], [2.47, 8.97, 10.47], [3.74, 6.72, 11.11], [1.22, 11.23, 11.11], [-0.0, 8.97, 11.77], [1.24, 6.73, 12.56], [-1.24, 4.49, 12.56], [2.47, 8.98, 13.3], [1.3, 11.26, 14.02], [3.72, 6.71, 13.99], [-0.01, 8.97, 14.64], [1.24, 6.79, 15.39], [-1.18, 4.45, 15.62], [2.52, 8.96, 16.06], [3.57, 6.63, 16.76], [1.15, 11.11, 16.76], [-0.12, 9.02, 18.25], [-2.35, 5.48, 18.71], [1.3, 6.74, 18.54], [2.59, 9.3, 18.72], [-0.9, 5.74, 31.53], [-1.45, 4.25, 29.48], [-0.89, 5.75, 27.28], [-1.44, 4.25, 25.12], [-0.9, 5.78, 22.88], [-1.49, 4.24, 20.83], [-2.55, 7.99, 31.53], [-3.1, 6.49, 29.48], [-2.54, 7.99, 27.28], [-3.08, 6.48, 25.13], [-2.54, 8.0, 22.95], [-3.2, 6.58, 20.84], [0.2, 8.74, 31.53], [-0.35, 7.24, 29.48], [0.21, 8.74, 27.28], [-0.35, 7.24, 25.12], [0.23, 8.72, 22.83], [-0.39, 7.23, 20.68], [0.75, 3.5, 31.53], [0.2, 2.0, 29.48], [0.76, 3.5, 27.28], [0.2, 2.01, 25.13], [0.78, 3.52, 22.93], [0.17, 2.07, 20.9], [-1.45, 10.98, 31.53], [-2.0, 9.48, 29.48], [-1.44, 10.98, 27.28], [-1.98, 9.48, 25.12], [-1.43, 10.97, 22.97], [-1.91, 9.49, 20.81], [-3.65, 5.0, 31.53], [0.75, 10.23, 29.48], [-3.64, 5.0, 27.28], [0.76, 10.23, 25.12], [-3.63, 4.99, 22.96], [0.78, 10.25, 20.71], [1.85, 6.49, 31.53], [1.3, 4.99, 29.48], [1.86, 6.49, 27.28], [1.3, 5.0, 25.13], [1.81, 6.47, 22.93], [1.33, 4.98, 20.71], [-0.35, 0.51, 31.53], [4.05, 5.74, 29.48], [-0.34, 0.51, 27.28], [4.05, 5.74, 25.13], [-0.35, 0.53, 23.02], [4.06, 5.68, 20.94], [-2.0, 2.75, 31.53], [2.4, 7.99, 29.48], [-1.99, 2.75, 27.28], [2.38, 7.99, 25.12], [2.92, 9.48, 22.95], [2.42, 7.86, 20.85]], "relaxed_positions_A": [[-3.95, 6.79, 6.88], [-0.98, 11.17, 6.87], [-2.46, 8.98, 7.53], [-1.31, 6.75, 8.34], [1.31, 4.47, 8.34], [0.01, 2.24, 8.79], [-1.2, 11.18, 9.69], [-3.75, 6.76, 9.69], [-2.48, 8.97, 10.47], [-1.21, 6.72, 11.11], [1.22, 4.5, 11.11], [-0.0, 2.24, 11.77], [-3.71, 6.73, 12.56], [-1.24, 11.22, 12.56], [-2.47, 8.98, 13.3], [1.24, 4.51, 14.0], [-1.29, 6.69, 14.01], [0.01, 2.23, 14.56], [-3.76, 6.76, 15.6], [-1.28, 11.15, 15.4], [-2.64, 9.0, 16.09], [-1.16, 6.84, 16.73], [1.35, 4.64, 16.84], [0.1, 3.6, 18.81], [-1.41, 11.07, 18.65], [-0.05, 0.66, 18.87], [-2.53, 8.49, 18.76], [0.99, 6.79, 6.88], [-0.98, 4.44, 6.87], [2.48, 8.98, 7.53], [3.64, 6.75, 8.34], [1.31, 11.2, 8.34], [0.01, 8.97, 8.79], [-1.2, 4.45, 9.69], [1.2, 6.76, 9.69], [2.47, 8.97, 10.47], [3.74, 6.72, 11.11], [1.22, 11.23, 11.11], [-0.0, 8.97, 11.77], [1.24, 6.73, 12.56], [-1.24, 4.49, 12.56], [2.47, 8.98, 13.3], [1.29, 11.25, 14.02], [3.7, 6.7, 14.01], [0.01, 8.97, 14.73], [1.29, 6.79, 15.4], [-1.18, 4.44, 15.6], [2.65, 8.94, 16.1], [3.59, 6.55, 16.84], [1.18, 11.09, 16.73], [0.0, 8.98, 17.7], [-2.4, 5.55, 18.71], [1.35, 6.8, 18.6], [2.54, 9.37, 18.76], [-0.99, 5.87, 31.54], [-1.54, 4.37, 29.5], [-0.99, 5.87, 27.3], [-1.54, 4.37, 25.13], [-0.98, 5.89, 22.93], [-1.55, 4.33, 20.86], [-2.64, 8.11, 31.54], [-3.19, 6.61, 29.5], [-2.64, 8.11, 27.3], [-3.18, 6.61, 25.13], [-2.64, 8.12, 23.02], [-3.2, 6.7, 20.87], [0.11, 8.86, 31.54], [-0.44, 7.36, 29.5], [0.11, 8.86, 27.3], [-0.44, 7.36, 25.11], [0.12, 8.85, 22.9], [-0.52, 7.32, 20.73], [0.66, 3.62, 31.54], [0.11, 2.12, 29.5], [0.66, 3.62, 27.3], [0.11, 2.13, 25.14], [0.67, 3.64, 22.98], [0.09, 2.14, 20.93], [-1.54, 11.1, 31.54], [-2.09, 9.6, 29.5], [-1.54, 11.1, 27.3], [-2.07, 9.61, 25.13], [-1.53, 11.13, 23.0], [-2.0, 9.72, 20.94], [-3.74, 5.12, 31.54], [0.66, 10.35, 29.5], [-3.74, 5.12, 27.3], [0.66, 10.36, 25.11], [-3.74, 5.1, 22.95], [0.73, 10.44, 20.72], [1.76, 6.61, 31.54], [1.21, 5.12, 29.5], [1.76, 6.61, 27.3], [1.2, 5.13, 25.13], [1.76, 6.59, 22.98], [1.2, 5.11, 20.77], [-0.44, 0.63, 31.54], [3.96, 5.86, 29.5], [-0.44, 0.63, 27.3], [3.97, 5.87, 25.14], [-0.45, 0.64, 23.01], [3.98, 5.86, 20.84], [-2.09, 2.87, 31.54], [2.31, 8.11, 29.5], [-2.09, 2.88, 27.3], [2.29, 8.11, 25.13], [2.85, 9.61, 23.0], [2.26, 7.99, 20.91]], "largest_force_eV_per_A": 0.057}, "notes_on_the_results": {"warnings": ["The joined cell has rearranged, moving an atom of Ge in TaGe₂ by 1.8 Å, and another search could end elsewhere."]}, "run_times": ["structure search with the learned potential PET-MAD and D3 (108 atoms): 187 s on 16 vCPUs (AMD EPYC).", "r²SCAN+rVV10 relaxation of a slab in our DFT code, 5 runs (54 to 108 atoms): 43 to 226 s each on 16 vCPUs (AMD EPYC).", "r²SCAN+rVV10 single point of a slab in our DFT code, 5 runs (54 to 108 atoms): 15 to 553 s each on 16 vCPUs (AMD EPYC, Intel Xeon)."]}